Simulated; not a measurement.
{"formula": "Ca2SnSbN", "space_group": "P4/mmm", "property": "relaxed structure and formation energy", "method": {"name": "r²SCAN", "program": "dft", "known_error": "On compounds other than oxides and halides in our tests, it missed measured formation enthalpies by 0.06 eV per atom and volumes by 1.6% on average. Its competing phases and elements may have used any of our builds. Put on one zero, their energies agreed within 0.13 meV per atom in nine of ten, but about one magnetic run in fifty ended in another state."}, "notes": ["A learned potential took the relaxation's first steps, and DFT finished it. No distortion of lower symmetry was looked for, except any that an order of spins or orbitals brings, so the crystal may be unstable against one.", "The values with spin–orbit coupling rest on a further run, with no atom moved. All the others leave it out.", "The hull is built from a list of measured and predicted phases of these elements, in the same method. Most of those were relaxed by a learned potential and then loosely by DFT, which in a few left the potential's cell as it was.", "The states at the Fermi level are averaged over about 0.1 eV.", "Our list of phases has no other structure of this formula, so none was compared."], "values": {"formation_energy_eV_per_atom": -0.764, "energy_above_hull_meV_per_atom": 123, "cohesive_energy_eV_per_atom": 3.72, "band_gap_eV": 0.0, "states_at_fermi_level_per_eV_per_atom": 0.21, "unenhanced_sommerfeld_coefficient_mJ_per_K2_per_mol_of_atoms": 0.5, "density_g_per_cm3": 4.96, "volume_Å3_per_atom": 22.41, "magnetic_order": "none", "formation_energy_with_spin_orbit_eV_per_atom": -0.762, "band_gap_with_spin_orbit_eV": 0.0, "states_at_fermi_level_with_spin_orbit_per_eV_per_atom": 0.21, "dimensions_of_bonding": 3, "is_polar": false, "nearest_neighbours_Å": {"Sn–N": 2.32, "Ca–N": 2.46, "Ca–Sb": 3.38}, "neighbours": {"Ca": "2 N at 2.46 Å (180° apart), 4 Sn at 3.38 Å and 4 Sb at 3.38 Å", "Sn": "2 N at 2.32 Å (180° apart), 8 Ca at 3.38 Å and 4 Sb at 3.48 Å", "Sb": "8 Ca at 3.38 Å and 4 Sn at 3.48 Å [cuboctahedron]", "N": "2 Sn at 2.32 Å and 4 Ca at 2.46 Å [NSn₂Ca₄ octahedron]"}, "shortest_distances_of_other_pairs_Å": {"Ca–Ca": 3.48}, "lowest_mixture_of_other_formulas": [{"formula": "Ca3SbN", "space_group": "Pm-3m", "share_of_atoms": 0.333, "formation_energy_eV_per_atom": -1.299, "structure_is_from": "the Materials Project"}, {"formula": "CaSb", "space_group": "P-62m", "share_of_atoms": 0.267, "formation_energy_eV_per_atom": -1.098, "structure_is_by_analogy": true}, {"formula": "CaSnN2", "space_group": "R-3m", "share_of_atoms": 0.267, "formation_energy_eV_per_atom": -0.604, "structure_is_from": "Alexandria"}, {"formula": "Sn", "share_of_atoms": 0.133}], "energy_above_that_mixture_meV_per_atom": 123}, "structure": {"cell": {"a": 4.916, "c": 4.636}, "sites": [["Ca", "2e", 0, 0.5, 0.5], ["Sn", "1a", 0, 0, 0], ["Sb", "1c", 0.5, 0.5, 0], ["N", "1b", 0, 0, 0.5]], "relaxed_in": "r²SCAN", "before_relaxation": {"source": "a calculated one from the Alexandria database", "space_group": "P4/mmm", "cell": {"a": 4.929, "c": 4.716}, "sites": [["Ca", "2e", 0, 0.5, 0.5], ["Sn", "1a", 0, 0, 0], ["Sb", "1c", 0.5, 0.5, 0], ["N", "1b", 0, 0, 0.5]]}}, "notes_on_the_results": {"notes": ["The formation energy is relative to fcc Ca, grey Sn, rhombohedral Sb and N₂ molecules.", "No moments survive from a start with parallel spins. The first, coarse run had moments, which died in the relaxation.", "Its electrons could fill whole bands, but these overlap the next by at least 1.00 eV."]}, "run_times": {"relaxation_and_ground_state": ["The learned potential PET-MAD, first guess at the structure, which DFT may not use (5 atoms): 13 s on 4 vCPUs (AMD EPYC).", "r²SCAN single point, 4 runs (5 atoms): from 5 s (288 k-points, light settings) to 9 s (768 k-points) on 4 vCPUs, summing to 30 s.", "r²SCAN relaxation, 3 runs (5 atoms): from 17 s (320 k-points, spin-polarised, 5 steps) to 20 s (768 k-points, 4 steps) on 4 vCPUs (AMD EPYC), summing to 56 s.", "r²SCAN single point with band energies (5 atoms, 384 k-points, bands at 193 k-points): 9 s on 4 vCPUs (Intel Xeon).", "r²SCAN single point with density of states (5 atoms, 250 k-points, 2,000-point k-mesh for the density of states): 15 s on 4 vCPUs (AMD EPYC).", "r²SCAN+SOC single point with density of states (5 atoms, 250 k-points, 2,000-point k-mesh for the density of states): 17 s on 16 vCPUs (AMD EPYC).", "Together these used 13 vCPU-minutes."]}}